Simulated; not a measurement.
{"series": "water at one passivated site (at H150, a dangling bond on Si, backed by two N and one O) in a stack of Si₄O₅N₂ on Si(001), by the passivant", "what_changes": "the passivant", "about": "These values are gathered from the members' own records, and the series may have further members that aren't given here. A pair of members is compared in the methods that have both. The methods disagree on it if two put it in opposite orders, each by more than any stated margin, and it's otherwise too close to tell if one is within that margin. Signs are counted likewise. A percentage is null where the mean size is within the margin. Agreement between methods doesn't show that they're right.", "quantities": [{"quantity": "the barrier from the start, in eV", "methods_and_checks": [{"for": ["Cl", "F"], "about": "Plane-wave PAW DFT, with waves that fade out about a cutoff of 510 eV and end at 561, the one k-point (¼, ¼, ¼) and 0.01 eV of Gaussian smearing. A learned potential proposed each route, and r²SCAN and HSE06 each relaxed its ends and its elastic band, unless a member's note says otherwise. The other hybrids are single points on HSE06's path, and the other functionals on r²SCAN's. Each member has its own lowest route, so the partner atoms can differ, as well as what the series changes. A route has a start and an end. Each is this route's own local minimum, with the reactants or the products side by side, and their lowest form can lie well under it. A site alone was relaxed once from the clean stack's structure, with no search for lower forms. Against 10 measured activation energies of H₂'s reaction with dangling bonds and of the H's loss, with zero-point terms, HSE06 was 0.35 eV off on average (16% of their size). That missed our marks, but beat predicting no change between like cases. The others' mean misses were: HISS 0.36 eV (17%), r²SCAN 0.39 eV (18%). At the Si and Ge of a channel, its barriers counted from H₂ in the gas were on average 0.33 eV too low (21%), and its energies to free an H atom 0.48 eV too high (18%). Some of the measured barriers count from H₂ dissolved in the oxide, which could move that first error by 0.1 eV (6%) either way. Those are all in Si, SiGe, SiC or SiO₂, and no other material's, passivant's or step's energy was checked."}, {"for": ["H"], "about": "Plane-wave PAW DFT, with waves that fade out about a cutoff of 510 eV and end at 561, the one k-point (¼, ¼, ¼) and 0.01 eV of Gaussian smearing. A learned potential proposed each route, and r²SCAN and HSE06 each relaxed its ends and its elastic band, unless a member's note says otherwise. The other hybrids are single points on HSE06's path, and the other functionals on r²SCAN's. Each member has its own lowest route, so the partner atoms can differ, as well as what the series changes. A route has a start and an end. Each is this route's own local minimum, with the reactants or the products side by side, and their lowest form can lie well under it. Against 10 measured activation energies of H₂'s reaction with dangling bonds and of the H's loss, with zero-point terms, HSE06 was 0.35 eV off on average (16% of their size). That missed our marks, but beat predicting no change between like cases. The others' mean misses were: HISS 0.36 eV (17%), r²SCAN 0.39 eV (18%). At the Si and Ge of a channel, its barriers counted from H₂ in the gas were on average 0.33 eV too low (21%), and its energies to free an H atom 0.48 eV too high (18%). Some of the measured barriers count from H₂ dissolved in the oxide, which could move that first error by 0.1 eV (6%) either way. Those are all in Si, SiGe, SiC or SiO₂, and no other material's, passivant's or step's energy was checked."}], "members": [{"member": "Cl", "note": "In HSE06 the path passes a well of at least 0.24 eV, so it is more than one step, and only one of its tops was climbed. In r²SCAN the path passes a well of at least 0.26 eV, so it is more than one step, and only one of its tops was climbed.", "HSE06": 1.77, "HISS": 1.84, "r²SCAN": 1.71, "r²SCAN+rVV10": 1.68, "RPBE": 1.77}, {"member": "F", "HSE06": 2.01, "HISS": 2.06, "r²SCAN": 1.96, "r²SCAN+rVV10": 1.94, "RPBE": 2.09}, {"member": "H", "HSE06": 1.91, "HISS": 2.04, "r²SCAN": 1.83, "r²SCAN+rVV10": 1.81, "RPBE": 1.94}], "agreement": {"margin": 0.05, "all methods": {"on_each_member's_sign": {"agree": 3, "disagree": 0}, "on_each_pair's_order": {"agree": 2, "disagree": 0, "too_close_to_tell": 1}}, "HISS against HSE06": {"on_each_member's_sign": {"agree": 3, "disagree": 0}, "on_each_pair's_order": {"agree": 2, "disagree": 0, "too_close_to_tell": 1}, "mean_difference": 0.0833, "mean_absolute_difference_as_percent_of_the_mean_size": 4.4, "mean_absolute_difference_in_changes_between_members_as_percent_of_their_mean_size": 33.3}, "r²SCAN against HSE06": {"on_each_member's_sign": {"agree": 3, "disagree": 0}, "on_each_pair's_order": {"agree": 3, "disagree": 0}, "mean_difference": -0.0633, "mean_absolute_difference_as_percent_of_the_mean_size": 3.3, "mean_absolute_difference_in_changes_between_members_as_percent_of_their_mean_size": 12.5}, "r²SCAN+rVV10 against HSE06": {"on_each_member's_sign": {"agree": 3, "disagree": 0}, "on_each_pair's_order": {"agree": 3, "disagree": 0}, "mean_difference": -0.0867, "mean_absolute_difference_as_percent_of_the_mean_size": 4.6, "mean_absolute_difference_in_changes_between_members_as_percent_of_their_mean_size": 12.5}, "RPBE against HSE06": {"on_each_member's_sign": {"agree": 3, "disagree": 0}, "on_each_pair's_order": {"agree": 3, "disagree": 0}, "mean_difference": 0.0367, "mean_absolute_difference_as_percent_of_the_mean_size": 1.9, "mean_absolute_difference_in_changes_between_members_as_percent_of_their_mean_size": 33.3}}}, {"quantity": "the reverse barrier, in eV", "methods_and_checks": [{"for": ["Cl", "F"], "about": "Plane-wave PAW DFT, with waves that fade out about a cutoff of 510 eV and end at 561, the one k-point (¼, ¼, ¼) and 0.01 eV of Gaussian smearing. A learned potential proposed each route, and r²SCAN and HSE06 each relaxed its ends and its elastic band, unless a member's note says otherwise. The other hybrids are single points on HSE06's path, and the other functionals on r²SCAN's. Each member has its own lowest route, so the partner atoms can differ, as well as what the series changes. A route has a start and an end. Each is this route's own local minimum, with the reactants or the products side by side, and their lowest form can lie well under it. A site alone was relaxed once from the clean stack's structure, with no search for lower forms. Against 10 measured activation energies of H₂'s reaction with dangling bonds and of the H's loss, with zero-point terms, HSE06 was 0.35 eV off on average (16% of their size). That missed our marks, but beat predicting no change between like cases. The others' mean misses were: HISS 0.36 eV (17%), r²SCAN 0.39 eV (18%). At the Si and Ge of a channel, its barriers counted from H₂ in the gas were on average 0.33 eV too low (21%), and its energies to free an H atom 0.48 eV too high (18%). Some of the measured barriers count from H₂ dissolved in the oxide, which could move that first error by 0.1 eV (6%) either way. Those are all in Si, SiGe, SiC or SiO₂, and no other material's, passivant's or step's energy was checked."}, {"for": ["H"], "about": "Plane-wave PAW DFT, with waves that fade out about a cutoff of 510 eV and end at 561, the one k-point (¼, ¼, ¼) and 0.01 eV of Gaussian smearing. A learned potential proposed each route, and r²SCAN and HSE06 each relaxed its ends and its elastic band, unless a member's note says otherwise. The other hybrids are single points on HSE06's path, and the other functionals on r²SCAN's. Each member has its own lowest route, so the partner atoms can differ, as well as what the series changes. A route has a start and an end. Each is this route's own local minimum, with the reactants or the products side by side, and their lowest form can lie well under it. Against 10 measured activation energies of H₂'s reaction with dangling bonds and of the H's loss, with zero-point terms, HSE06 was 0.35 eV off on average (16% of their size). That missed our marks, but beat predicting no change between like cases. The others' mean misses were: HISS 0.36 eV (17%), r²SCAN 0.39 eV (18%). At the Si and Ge of a channel, its barriers counted from H₂ in the gas were on average 0.33 eV too low (21%), and its energies to free an H atom 0.48 eV too high (18%). Some of the measured barriers count from H₂ dissolved in the oxide, which could move that first error by 0.1 eV (6%) either way. Those are all in Si, SiGe, SiC or SiO₂, and no other material's, passivant's or step's energy was checked."}], "members": [{"member": "Cl", "note": "In HSE06 the path passes a well of at least 0.24 eV, so it is more than one step, and only one of its tops was climbed. In r²SCAN the path passes a well of at least 0.26 eV, so it is more than one step, and only one of its tops was climbed.", "HSE06": 2.11, "HISS": 2.24, "r²SCAN": 2.1, "r²SCAN+rVV10": 2.07, "RPBE": 1.96}, {"member": "F", "HSE06": 1.72, "HISS": 1.77, "r²SCAN": 1.67, "r²SCAN+rVV10": 1.65, "RPBE": 1.83}, {"member": "H", "HSE06": 2.43, "HISS": 2.62, "r²SCAN": 2.43, "r²SCAN+rVV10": 2.41, "RPBE": 2.35}], "agreement": {"margin": 0.05, "all methods": {"on_each_member's_sign": {"agree": 3, "disagree": 0}, "on_each_pair's_order": {"agree": 3, "disagree": 0}}, "HISS against HSE06": {"on_each_member's_sign": {"agree": 3, "disagree": 0}, "on_each_pair's_order": {"agree": 3, "disagree": 0}, "mean_difference": 0.123, "mean_absolute_difference_as_percent_of_the_mean_size": 5.9, "mean_absolute_difference_in_changes_between_members_as_percent_of_their_mean_size": 19.7}, "r²SCAN against HSE06": {"on_each_member's_sign": {"agree": 3, "disagree": 0}, "on_each_pair's_order": {"agree": 3, "disagree": 0}, "mean_difference": -0.02, "mean_absolute_difference_as_percent_of_the_mean_size": 1.0, "mean_absolute_difference_in_changes_between_members_as_percent_of_their_mean_size": 7.0}, "r²SCAN+rVV10 against HSE06": {"on_each_member's_sign": {"agree": 3, "disagree": 0}, "on_each_pair's_order": {"agree": 3, "disagree": 0}, "mean_difference": -0.0433, "mean_absolute_difference_as_percent_of_the_mean_size": 2.1, "mean_absolute_difference_in_changes_between_members_as_percent_of_their_mean_size": 7.0}, "RPBE against HSE06": {"on_each_member's_sign": {"agree": 3, "disagree": 0}, "on_each_pair's_order": {"agree": 3, "disagree": 0}, "mean_difference": -0.04, "mean_absolute_difference_as_percent_of_the_mean_size": 5.4, "mean_absolute_difference_in_changes_between_members_as_percent_of_their_mean_size": 36.6}}}, {"quantity": "the reaction energy, in eV", "methods_and_checks": [{"for": ["Cl", "F"], "about": "Plane-wave PAW DFT, with waves that fade out about a cutoff of 510 eV and end at 561, the one k-point (¼, ¼, ¼) and 0.01 eV of Gaussian smearing. A learned potential proposed each route, and r²SCAN and HSE06 each relaxed its ends and its elastic band, unless a member's note says otherwise. The other hybrids are single points on HSE06's path, and the other functionals on r²SCAN's. Each member has its own lowest route, so the partner atoms can differ, as well as what the series changes. A route has a start and an end. Each is this route's own local minimum, with the reactants or the products side by side, and their lowest form can lie well under it. A site alone was relaxed once from the clean stack's structure, with no search for lower forms. Against 10 measured activation energies of H₂'s reaction with dangling bonds and of the H's loss, with zero-point terms, HSE06 was 0.35 eV off on average (16% of their size). That missed our marks, but beat predicting no change between like cases. The others' mean misses were: HISS 0.36 eV (17%), r²SCAN 0.39 eV (18%). At the Si and Ge of a channel, its barriers counted from H₂ in the gas were on average 0.33 eV too low (21%), and its energies to free an H atom 0.48 eV too high (18%). Some of the measured barriers count from H₂ dissolved in the oxide, which could move that first error by 0.1 eV (6%) either way. Those are all in Si, SiGe, SiC or SiO₂, and no other material's, passivant's or step's energy was checked."}, {"for": ["H"], "about": "Plane-wave PAW DFT, with waves that fade out about a cutoff of 510 eV and end at 561, the one k-point (¼, ¼, ¼) and 0.01 eV of Gaussian smearing. A learned potential proposed each route, and r²SCAN and HSE06 each relaxed its ends and its elastic band, unless a member's note says otherwise. The other hybrids are single points on HSE06's path, and the other functionals on r²SCAN's. Each member has its own lowest route, so the partner atoms can differ, as well as what the series changes. A route has a start and an end. Each is this route's own local minimum, with the reactants or the products side by side, and their lowest form can lie well under it. Against 10 measured activation energies of H₂'s reaction with dangling bonds and of the H's loss, with zero-point terms, HSE06 was 0.35 eV off on average (16% of their size). That missed our marks, but beat predicting no change between like cases. The others' mean misses were: HISS 0.36 eV (17%), r²SCAN 0.39 eV (18%). At the Si and Ge of a channel, its barriers counted from H₂ in the gas were on average 0.33 eV too low (21%), and its energies to free an H atom 0.48 eV too high (18%). Some of the measured barriers count from H₂ dissolved in the oxide, which could move that first error by 0.1 eV (6%) either way. Those are all in Si, SiGe, SiC or SiO₂, and no other material's, passivant's or step's energy was checked."}], "members": [{"member": "Cl", "note": "In HSE06 the path passes a well of at least 0.24 eV, so it is more than one step, and only one of its tops was climbed. In r²SCAN the path passes a well of at least 0.26 eV, so it is more than one step, and only one of its tops was climbed.", "HSE06": -0.33, "HISS": -0.4, "r²SCAN": -0.39, "r²SCAN+rVV10": -0.39, "RPBE": -0.2}, {"member": "F", "HSE06": 0.29, "HISS": 0.29, "r²SCAN": 0.29, "r²SCAN+rVV10": 0.29, "RPBE": 0.26}, {"member": "H", "HSE06": -0.52, "HISS": -0.58, "r²SCAN": -0.6, "r²SCAN+rVV10": -0.61, "RPBE": -0.4}], "agreement": {"margin": 0.05, "all methods": {"on_each_member's_sign": {"agree": 3, "disagree": 0}, "on_each_pair's_order": {"agree": 3, "disagree": 0}}, "HISS against HSE06": {"on_each_member's_sign": {"agree": 3, "disagree": 0}, "on_each_pair's_order": {"agree": 3, "disagree": 0}, "mean_difference": -0.0433, "mean_absolute_difference_as_percent_of_the_mean_size": 11.4, "mean_absolute_difference_in_changes_between_members_as_percent_of_their_mean_size": 8.6}, "r²SCAN against HSE06": {"on_each_member's_sign": {"agree": 3, "disagree": 0}, "on_each_pair's_order": {"agree": 3, "disagree": 0}, "mean_difference": -0.0467, "mean_absolute_difference_as_percent_of_the_mean_size": 12.3, "mean_absolute_difference_in_changes_between_members_as_percent_of_their_mean_size": 9.9}, "r²SCAN+rVV10 against HSE06": {"on_each_member's_sign": {"agree": 3, "disagree": 0}, "on_each_pair's_order": {"agree": 3, "disagree": 0}, "mean_difference": -0.05, "mean_absolute_difference_as_percent_of_the_mean_size": 13.2, "mean_absolute_difference_in_changes_between_members_as_percent_of_their_mean_size": 11.1}, "RPBE against HSE06": {"on_each_member's_sign": {"agree": 3, "disagree": 0}, "on_each_pair's_order": {"agree": 3, "disagree": 0}, "mean_difference": 0.0733, "mean_absolute_difference_as_percent_of_the_mean_size": 24.6, "mean_absolute_difference_in_changes_between_members_as_percent_of_their_mean_size": 19.8}}}, {"quantity": "the top's height over the separated reactants, with the site neutral, any molecule in the gas and any carrier at the band edge of Si, in eV", "methods_and_checks": [{"for": ["Cl", "F"], "about": "Plane-wave PAW DFT, with waves that fade out about a cutoff of 510 eV and end at 561, the one k-point (¼, ¼, ¼) and 0.01 eV of Gaussian smearing. A learned potential proposed each route, and r²SCAN and HSE06 each relaxed its ends and its elastic band, unless a member's note says otherwise. The other hybrids are single points on HSE06's path, and the other functionals on r²SCAN's. Each member has its own lowest route, so the partner atoms can differ, as well as what the series changes. A route has a start and an end. Each is this route's own local minimum, with the reactants or the products side by side, and their lowest form can lie well under it. A site alone was relaxed once from the clean stack's structure, with no search for lower forms. Against 10 measured activation energies of H₂'s reaction with dangling bonds and of the H's loss, with zero-point terms, HSE06 was 0.35 eV off on average (16% of their size). That missed our marks, but beat predicting no change between like cases. The others' mean misses were: HISS 0.36 eV (17%), r²SCAN 0.39 eV (18%). At the Si and Ge of a channel, its barriers counted from H₂ in the gas were on average 0.33 eV too low (21%), and its energies to free an H atom 0.48 eV too high (18%). Some of the measured barriers count from H₂ dissolved in the oxide, which could move that first error by 0.1 eV (6%) either way. Those are all in Si, SiGe, SiC or SiO₂, and no other material's, passivant's or step's energy was checked."}, {"for": ["H"], "about": "Plane-wave PAW DFT, with waves that fade out about a cutoff of 510 eV and end at 561, the one k-point (¼, ¼, ¼) and 0.01 eV of Gaussian smearing. A learned potential proposed each route, and r²SCAN and HSE06 each relaxed its ends and its elastic band, unless a member's note says otherwise. The other hybrids are single points on HSE06's path, and the other functionals on r²SCAN's. Each member has its own lowest route, so the partner atoms can differ, as well as what the series changes. A route has a start and an end. Each is this route's own local minimum, with the reactants or the products side by side, and their lowest form can lie well under it. Against 10 measured activation energies of H₂'s reaction with dangling bonds and of the H's loss, with zero-point terms, HSE06 was 0.35 eV off on average (16% of their size). That missed our marks, but beat predicting no change between like cases. The others' mean misses were: HISS 0.36 eV (17%), r²SCAN 0.39 eV (18%). At the Si and Ge of a channel, its barriers counted from H₂ in the gas were on average 0.33 eV too low (21%), and its energies to free an H atom 0.48 eV too high (18%). Some of the measured barriers count from H₂ dissolved in the oxide, which could move that first error by 0.1 eV (6%) either way. Those are all in Si, SiGe, SiC or SiO₂, and no other material's, passivant's or step's energy was checked."}], "members": [{"member": "Cl", "note": "In HSE06 the path passes a well of at least 0.24 eV, so it is more than one step, and only one of its tops was climbed. In r²SCAN the path passes a well of at least 0.26 eV, so it is more than one step, and only one of its tops was climbed.", "HSE06": 1.62, "HISS": 1.63, "r²SCAN": 1.38, "r²SCAN+rVV10": 1.15, "RPBE": 1.96}, {"member": "F", "HSE06": 1.73, "HISS": 1.75, "r²SCAN": 1.55, "r²SCAN+rVV10": 1.34, "RPBE": 2.08}, {"member": "H", "HSE06": 1.69, "HISS": 1.79, "r²SCAN": 1.45, "r²SCAN+rVV10": 1.24, "RPBE": 1.94}], "agreement": {"margin": 0.05, "all methods": {"on_each_member's_sign": {"agree": 3, "disagree": 0}, "on_each_pair's_order": {"agree": 1, "disagree": 0, "too_close_to_tell": 2}}, "HISS against HSE06": {"on_each_member's_sign": {"agree": 3, "disagree": 0}, "on_each_pair's_order": {"agree": 2, "disagree": 0, "too_close_to_tell": 1}, "mean_difference": 0.0433, "mean_absolute_difference_as_percent_of_the_mean_size": 2.6, "mean_absolute_difference_in_changes_between_members_as_percent_of_their_mean_size": 81.8}, "r²SCAN against HSE06": {"on_each_member's_sign": {"agree": 3, "disagree": 0}, "on_each_pair's_order": {"agree": 2, "disagree": 0, "too_close_to_tell": 1}, "mean_difference": -0.22, "mean_absolute_difference_as_percent_of_the_mean_size": 13.1, "mean_absolute_difference_in_changes_between_members_as_percent_of_their_mean_size": 54.5}, "r²SCAN+rVV10 against HSE06": {"on_each_member's_sign": {"agree": 3, "disagree": 0}, "on_each_pair's_order": {"agree": 2, "disagree": 0, "too_close_to_tell": 1}, "mean_difference": -0.437, "mean_absolute_difference_as_percent_of_the_mean_size": 26.0, "mean_absolute_difference_in_changes_between_members_as_percent_of_their_mean_size": 72.7}, "RPBE against HSE06": {"on_each_member's_sign": {"agree": 3, "disagree": 0}, "on_each_pair's_order": {"agree": 1, "disagree": 0, "too_close_to_tell": 2}, "mean_difference": 0.313, "mean_absolute_difference_as_percent_of_the_mean_size": 18.7, "mean_absolute_difference_in_changes_between_members_as_percent_of_their_mean_size": 90.9}}}]}